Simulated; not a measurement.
{"formula": "CaLaNiFeO6", "space_group": "Pc", "property": "relaxed structure and formation energy", "method": {"name": "r²SCAN+U (U = 2.4 eV on Ni and 2.5 eV on Fe)", "program": "dft", "known_error": "On oxides and halides with a U in our tests, it missed measured formation enthalpies by 0.03 eV per atom and volumes by 1% on average. Its competing phases and elements may have used any of our builds. Put on one zero, their energies agreed within 0.13 meV per atom in nine of ten, but about one magnetic run in fifty ended in another state."}, "notes": ["A learned potential took the relaxation's first steps, and DFT finished it. No distortion of lower symmetry was looked for, except any that an order of spins or orbitals brings, so the crystal may be unstable against one.", "The hull is built from a list of measured and predicted phases of these elements, in the same method. Most of those were relaxed by a learned potential and then loosely by DFT, which in a few left the potential's cell as it was.", "The energies of the metals with a U, and of O₂, F₂ and Cl₂, each have a shift that is fitted to measured formation enthalpies.", "A label such as O1 counts that element's sites, in the structure's order.", "The formation energy is relative to fcc Ca, double hcp La, Ni's fitted energy, Fe's fitted energy and O₂'s fitted energy.", "The relaxed crystal is itself among the listed phases, one from the Materials Project.", "r²SCAN+U can choose the wrong magnetic order, or give one to a crystal that really has none."], "caution": "Some of these results are doubtful; see the notes after them.", "values": {"formation_energy_eV_per_atom": -2.356, "energy_above_hull_meV_per_atom": 0, "band_gap_eV": 0.0, "states_at_fermi_level_per_eV_per_atom": 0.04, "unenhanced_sommerfeld_coefficient_mJ_per_K2_per_mol_of_atoms": 0.08, "density_g_per_cm3": 5.82, "volume_Å3_per_atom": 11.12, "magnetic_order": "ferromagnetic", "kind_of_order_is_decided_in_this_method": true, "net_moment_μB_per_formula_unit": 5.0, "dimensions_of_bonding": 3, "is_polar": true, "nearest_neighbours_Å": {"Fe–O": 1.89, "Ni–O": 1.98, "Ca–O": 2.37, "La–O": 2.42}, "neighbours": {"Ca": "10 O at 2.37 to 3.05 Å [2 more O at 3.20 Å]", "La": "12 O at 2.42 to 3.08 Å [distorted LaO₁₂ cuboctahedron]", "Ni": "6 O (3 at 1.98 and 3 at 1.99 Å) [NiO₆ octahedron]", "Fe": "6 O (4 at 1.89 and 2 at 1.90 Å) [FeO₆ octahedron]", "O1 and O3": "1 Fe at 1.90 Å, 1 Ni at 1.99 Å (Fe–O–Ni 157 to 158°), 1 Ca at 2.40 to 2.41 Å and 2 La at 2.62 to 2.71 Å", "O2 and O4": "1 Fe at 1.89 Å, 1 Ni at 1.98 Å (Fe–O–Ni 161 to 162°), 1 La at 2.44 to 2.45 Å and 2 Ca at 2.56 to 2.68 Å", "O5": "1 Fe at 1.89 Å, 1 Ni at 1.99 Å (Fe–O–Ni 157°), 1 Ca at 2.37 Å and 2 La at 2.57 and 2.89 Å", "O6": "1 Fe at 1.89 Å, 1 Ni at 1.98 Å (Fe–O–Ni 161°), 2 La at 2.42 and 3.00 Å and 2 Ca at 2.46 and 2.99 Å"}, "shortest_distances_of_other_pairs_Å": {"Ca–Fe": 3.15, "Ca–Ni": 3.15, "La–Ni": 3.19, "La–Fe": 3.2, "Ca–La": 3.72, "Ni–Fe": 3.8}, "lowest_mixture_of_other_formulas": [{"formula": "CaFeO3", "space_group": "Pnma", "share_of_atoms": 0.5, "formation_energy_eV_per_atom": -2.231, "structure_is_from": "the Materials Project"}, {"formula": "LaNiO3", "space_group": "R-3c", "share_of_atoms": 0.5, "formation_energy_eV_per_atom": -2.478, "structure_is_from": "the Materials Project"}], "energy_above_that_mixture_meV_per_atom": -1}, "structure": {"cell": {"a": 5.405, "b": 5.4, "c": 9.333, "beta": 125.29}, "sites": [["Ca", "2a", 0, 0.2135, 0], ["La", "2a", 0.4894, 0.2725, 0.5005], ["Ni", "2a", 0.7422, 0.2516, 0.2498], ["Fe", "2a", 0.2431, 0.2501, 0.7508], ["O", "2a", 0.0037, 0.4606, 0.7875], ["O", "2a", 0.0567, 0.0215, 0.2815], ["O", "2a", 0.4146, 0.4732, 0.2128], ["O", "2a", 0.4817, 0.0312, 0.7196], ["O", "2a", 0.5572, 0.2576, 0.9939], ["O", "2a", 0.9408, 0.2375, 0.5064]], "relaxed_in": "r²SCAN+U (U = 2.4 eV on Ni and 2.5 eV on Fe)", "before_relaxation": {"source": "a calculated one from the Materials Project", "space_group": "Pc", "cell": {"a": 5.459, "b": 5.474, "c": 9.436, "beta": 125.19}, "sites": [["Ca", "2a", 0, 0.209, 0], ["La", "2a", 0.4856, 0.2789, 0.5005], ["Ni", "2a", 0.7404, 0.2516, 0.2496], ["Fe", "2a", 0.2412, 0.2496, 0.7507], ["O", "2a", 0.0028, 0.4595, 0.7913], ["O", "2a", 0.0639, 0.026, 0.2879], ["O", "2a", 0.4074, 0.4706, 0.2085], ["O", "2a", 0.4786, 0.0334, 0.714], ["O", "2a", 0.564, 0.2633, 0.9953], ["O", "2a", 0.9275, 0.2332, 0.5051]]}}, "notes_on_the_results": {"notes": ["The states at the Fermi level are averaged over about 0.1 eV. Its bands overlap so little that this average may be what gives it most of them, so they and the Sommerfeld coefficient are only rough.", "Through its 10 O, Ca shares faces with 5 La, 2 Ni and 2 Fe, edges with 1 La, 2 Ni and 2 Fe, and corners with 8 Ca. Through its 12 O, La shares faces with 5 Ca, 4 Ni and 4 Fe, an edge with 1 Ca, and corners with 12 La. Through its 6 O, Ni shares faces with 2 Ca and 4 La, edges with 2 Ca, and corners with 6 Fe. Through its 6 O, Fe shares faces with 2 Ca and 4 La, edges with 2 Ca, and corners with 6 Ni.", "No other structure of this formula was found to lie lower.", "Occupations of the d shells' natural orbitals, out of 1 for each spin, with U = 2.5 eV on Fe and 2.4 eV on Ni: Ni, majority 1.00 × 3, 0.91 × 2 and minority 0.99 × 3, 0.19 × 2; Fe, majority 1.00 × 3, 0.80 × 2 and minority 0.35 × 2, 0.19, 0.18, 0.17.", "The electrons with a U may settle in several states, and this is the lowest that a search found in this cell.", "It has no gap, as the valence and conduction bands overlap, by at least 0.05 eV.", "The crystal comes out as a metal with its U, which suits insulators: a U favours moments, and an order of charges or orbitals that would open a gap can be missed."]}, "run_times": {"relaxation_and_ground_state": ["The learned potential PET-OMat, first guess at the structure, which DFT may not use (20 atoms): 12 s on 4 vCPUs (Intel Xeon).", "r²SCAN+U single point, 14 runs (20 atoms): from 20 s (24 k-points, spin-polarised, light settings) to 45 s (36 k-points, spin-polarised) on 4 vCPUs (AMD EPYC), summing to 7.5 min.", "r²SCAN+U single point, 22 runs (spin-polarised): from 18 s (20 atoms, 108 k-points, light settings) to 1.9 min (40 atoms, 96 k-points) on 16 vCPUs (AMD EPYC), summing to 16 min.", "r²SCAN+U search for the lowest filling of the orbitals, 2 runs (20 atoms, 12 k-points, spin-polarised, light settings): 26 s to 3.3 min each on 4 vCPUs (AMD EPYC).", "r²SCAN+U relaxation, 6 runs (spin-polarised): from 40 s (20 atoms, 90 k-points, 6 steps) to 3.3 min (40 atoms, 48 k-points, 6 steps) on 16 vCPUs (AMD EPYC), summing to 9.1 min.", "r²SCAN+U single point with band energies, 3 runs (20 atoms, 392 k-points, spin-polarised): from 78 s (bands at 46 k-points) to 2.0 min (bands at 264 k-points) on 16 vCPUs (AMD EPYC), summing to 4.8 min.", "Together these used 8.6 vCPU-hours."]}}